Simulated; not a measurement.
{"formula": "KPdBrF2", "space_group": "Cmcm", "property": "electric field gradients and quadrupole couplings", "method": {"name": "r²SCAN", "program": "dft", "known_error": "In our tests on 74 crystals, 83 quadrupole couplings of various elements lay typically 10% from the measured ones, and within 25% four times in five, though small ones can be far off."}, "notes": ["The gradients are for atoms at rest. Vzz is the tensor's principal value of largest size. A coupling is the size of eQVzz/h, for the isotope's tabulated quadrupole moment Q (Stone, IAEA, INDC(NDS)-0833, 2021)."], "caution": "Some of these results are doubtful; see the notes after them.", "structure": {"cell": {"a": 3.843, "b": 13.061, "c": 7.468}, "sites": [["K", "4c", 0, 0.2684, 0.25], ["Pd", "4a", 0, 0, 0], ["Br", "4c", 0, 0.5226, 0.25], ["F", "8f", 0, 0.1507, 0.5397]], "relaxed_in": "r²SCAN", "starting_structure": "a calculated one from the Alexandria database"}, "values": {"sites": {"K": {"Vzz_1e21_V_per_m2": -1.8, "asymmetry": 0.02, "isotope": "39K", "quadrupole_coupling_size_MHz": 2.62, "highest_NQR_line_MHz": 1.31}, "Pd": {"Vzz_1e21_V_per_m2": null}, "Br": {"Vzz_1e21_V_per_m2": -38.9, "asymmetry": 0.1, "Vzz_axis": "along b", "isotope": "79Br", "quadrupole_coupling_size_MHz": 290, "highest_NQR_line_MHz": 145}, "F": {"Vzz_1e21_V_per_m2": 15.4, "asymmetry": 0.0}}}, "ground_state": {"method": "r²SCAN", "program": "dft", "energy_above_hull_meV_per_atom": 40, "magnetic_order": "none"}, "notes_on_the_results": {"notes": ["In 10²¹ V/m², Vzz comes out as +8.5 (asymmetry 0.03) at Pd. That isn't given as a value, since it's what is left of large parts that cancel, on which our codes have disagreed.", "By Löwdin's projections, Br's p orbital along the axis of Vzz holds 1.95 electrons, and the two across it 1.66 each on average. These counts move charge from anions to cations, so they compare only between sites with like neighbours, and to about 0.03 electron. In our tests such counts followed large changes of a gradient, but not always those of about 10%.", "At K and F, a coarser mesh of k-points may change the gradient by up to a quarter, or by 0.04 × 10²¹ V/m² where it is small.", "The remaining notes are on the crystal's structure and ground state.", "In our runs, under 1% of the halogen-rich crystals that began from a measured structure were metals without moments. So the real crystal may distort, split its valences or take moments, and have a gap, though HSE06 seldom opened one in such a metal's own structure."]}, "run_times": {"this_property": ["r²SCAN single point with electric field gradients, 2 runs (10 atoms): 13 s (1,120 k-points) and 36 s (2,058 k-points) on 16 vCPUs (Intel Xeon).", "r²SCAN single point (10 atoms, 540 k-points, spin-polarised): 32 s on 16 vCPUs (Intel Xeon).", "Together these used 22 vCPU-minutes."]}}